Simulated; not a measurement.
{"formula": "SbSI", "space_group": "Pnma", "property": "the elastic constants, and the bulk, shear and Young's moduli", "method": {"name": "small strains, starting from the crystal as relaxed in rVV10", "program": "VASP 6.6.1", "run_in": "rVV10", "as_run": ["VASP strained the relaxed crystal, in rVV10."], "by_quantity": ["bulk modulus: rVV10, Hill's mean"], "in_general": "The cell is strained slightly along each independent direction, its atoms are relaxed, and the elastic constants are read from the stresses, in the ground state's own method and magnetic order. The moduli are Hill's means for a dense polycrystal at 0 K. They say how a perfect crystal gives at first, and nothing of when it yields or breaks. Our DFT code, VASP or ABINIT gives the forces and stresses, and our own scripts fit the constants to them. Outside our DFT code they also relax the atoms, and they correct VASP's stress for its cutoff.", "caveats": ["The moduli of chains, molecules or separate atoms can depend strongly on how dispersion forces are treated. In our tests on seven such crystals, rVV10 multiplied r²SCAN's bulk modulus by 1.0 to 2.1, most in a noble gas and least in those with hydrogen bonds."]}, "notes": ["VASP strained the relaxed crystal, in rVV10.", "The moduli of chains, molecules or separate atoms can depend strongly on how dispersion forces are treated. In our tests on seven such crystals, rVV10 multiplied r²SCAN's bulk modulus by 1.0 to 2.1, most in a noble gas and least in those with hydrogen bonds."], "caution": "Some of these results are doubtful; see the notes after them.", "structure": {"cell": {"a": 8.65, "b": 4.15, "c": 10.388}, "sites": [["Sb", "4c", 0.1202, 0.25, 0.1236], ["S", "4c", 0.3426, 0.25, 0.4545], ["I", "4c", 0.0095, 0.25, 0.6705]], "relaxed_in": "rVV10", "starting_structure": "a measured one from the Crystallography Open Database"}, "values": {"bulk_modulus_in_GPa": 22, "shear_modulus_in_GPa": 10, "Young's_modulus_in_GPa": 26}, "notes_on_the_results": {"notes": ["Elastic constants in GPa (atoms relaxed under strains of about 1%, x along a and y in the plane of a and b): C₁₁ = 33.1, C₁₂ = 11.7, C₁₃ = 12.3, C₂₂ = 58.4, C₂₃ = 18.0, C₃₃ = 31.3, C₄₄ = 18.7, C₅₅ = 4.8, C₆₆ = 5.8.", "A polycrystal, by Hill's mean: bulk modulus 22.1 GPa, shear modulus 9.8 GPa, Young's modulus 25.6 GPa, Poisson's ratio 0.31. The crystal is so anisotropic that the mean is only a rough guide, since Reuss's and Voigt's bounds put the shear modulus between 8.3 and 11.3 GPa."]}, "run_times": {"this_calculation": ["The learned potential PET-OMat, finite-difference Hessian to precondition DFT's relaxation, 7 runs (12 atoms): 8 to 12 s each on 4 vCPUs (AMD EPYC), summing to 64 s.", "VASP, rVV10 relaxation in a fixed cell for the elastic constants, 7 runs (12 atoms, 60 k-points): from 2.6 min (2 steps) to 8.0 min (4 steps) on 16 vCPUs (AMD EPYC), summing to 43 min.", "Together these used 12 vCPU-hours."]}}